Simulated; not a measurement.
{"formula": "Am2Pd3AuSi4", "space_group": "P-4m2", "property": "relaxed structure and formation energy", "method": {"name": "r²SCAN", "program": "dft", "known_error": "On compounds of Pa to Cm in our tests, with or without rVV10, it missed over 50 measured formation enthalpies by 0.07 to 0.08 eV per atom and 147 volumes by 2.2% on average."}, "notes": ["DFT took every step of the relaxation. No distortion of lower symmetry was looked for, except any that an order of spins or orbitals brings, so the crystal may be unstable against one.", "The values with spin–orbit coupling rest on a further run, with no atom moved and the spins started along c. All the others leave it out. With Pa to Cm we haven't tested the coupling's effect on the formation energy against measurement, and it can differ much between functionals and between programs.", "The hull is built from a list of measured and predicted phases of these elements, in the same method. Most of those were relaxed by a learned potential and then loosely by DFT, which in a few left the potential's cell as it was.", "In our tests the cohesive energies of 22 transition metals missed by 0.4 eV per atom on average, and a compound carries its elements' errors in proportion.", "In our tests the cohesive energies of Th to Cm missed by up to 1 eV per atom.", "The density takes Am's mass number as 243.", "The states at the Fermi level are averaged over about 0.1 eV.", "A label such as Pd1 counts that element's sites, in the structure's order.", "Our list of phases has no other structure of this formula, so none was compared.", "Nearly all the compounds of Am from which the hull is built are copies of like elements' compounds, so a missing competing phase is likelier than usual.", "A partly filled 5f shell has several states in r²SCAN, and a calculation can end in one that is up to 0.1 eV per atom above the lowest, with another gap and another ranking of the magnetic orders. In our tests, r²SCAN's volumes for metals with moments on americium ran from 4 to 15% too large. In our tests against measurement, r²SCAN bound trivalent americium too weakly, by about 0.8 eV for each Am atom, and tetravalent by 0.4. So it can make americium divalent where it really isn't.", "The moments on americium are the spins alone, without the orbital moment. In trivalent americium, the usual kind, the orbital moment cancels the spin, so americium may really have no moment.", "Americium has no stable isotope, so this crystal is radioactive.", "DFT can miss strong correlation in the 5f bands of americium, so the real states at the Fermi level may be quite different.", "r²SCAN can give a metal moments that are too large, or that the real one lacks, and can choose the wrong order."], "caution": "Some of these results are doubtful; see the notes after them.", "structure": {"cell": {"a": 4.213, "c": 10.044}, "sites": [["Am", "2g", 0, 0.5, 0.2486], ["Pd", "1a", 0, 0, 0], ["Pd", "1b", 0.5, 0.5, 0], ["Pd", "1c", 0.5, 0.5, 0.5], ["Au", "1d", 0, 0, 0.5], ["Si", "2g", 0, 0.5, 0.6373], ["Si", "2g", 0, 0.5, 0.8718]], "relaxed_in": "r²SCAN", "before_relaxation": {"source": "a calculated one, made by putting other elements into a structure from the Materials Project or the Crystallography Open Database, with its cell estimated from like compounds, by learned potentials and a fit to DFT's volumes", "space_group": "P-4m2", "cell": {"a": 4.276, "c": 9.933}, "sites": [["Am", "2g", 0, 0.5, 0.249], ["Pd", "1a", 0, 0, 0], ["Pd", "1b", 0.5, 0.5, 0], ["Pd", "1c", 0.5, 0.5, 0.5], ["Au", "1d", 0, 0, 0.5], ["Si", "2g", 0, 0.5, 0.6353], ["Si", "2g", 0, 0.5, 0.8748]]}}, "values": {"formation_energy_eV_per_atom": -0.748, "energy_above_hull_meV_per_atom": 0, "cohesive_energy_eV_per_atom": 4.65, "band_gap_eV": 0.0, "states_at_fermi_level_per_eV_per_atom": 0.61, "unenhanced_sommerfeld_coefficient_mJ_per_K2_per_mol_of_atoms": 1.44, "density_g_per_cm3": 10.38, "volume_Å3_per_atom": 17.83, "magnetic_order": "antiferromagnetic", "kind_of_order_is_decided_in_this_method": true, "net_moment_μB_per_formula_unit": 0.0, "formation_energy_with_spin_orbit_eV_per_atom": -0.767, "band_gap_with_spin_orbit_eV": 0.0, "states_at_fermi_level_with_spin_orbit_per_eV_per_atom": 0.79, "dimensions_of_bonding": 3, "is_polar": false, "nearest_neighbours_Å": {"Si–Si": 2.35, "Pd–Si": 2.47, "Au–Si": 2.52, "Am–Si": 3.19}, "neighbours": {"Am": "8 Si (4 at 3.19 and 4 at 3.22 Å), 6 Pd (4 at 3.27 and 2 at 3.29 Å) and 2 Au at 3.29 Å [1 more Si at 3.79 Å]", "Pd1 and Pd2": "4 Si at 2.47 Å, 4 Pd at 2.98 Å and 4 Am at 3.27 Å", "Pd3": "4 Si at 2.52 Å, 4 Au at 2.98 Å and 4 Am at 3.29 Å", "Au": "4 Si at 2.52 Å, 4 Pd at 2.98 Å and 4 Am at 3.29 Å", "Si1": "1 Si at 2.35 Å, 2 Pd at 2.52 Å, 2 Au at 2.52 Å and 4 Am at 3.19 Å", "Si2": "1 Si at 2.35 Å, 4 Pd at 2.47 Å and 4 Am at 3.22 Å [1 more Am at 3.79 Å]"}, "lowest_mixture_of_other_formulas": [{"formula": "AmPd2Si2", "space_group": "I4/mmm", "share_of_atoms": 0.5, "formation_energy_eV_per_atom": -0.816, "structure_is_by_analogy": true}, {"formula": "AmPdAuSi2", "space_group": "I-4m2", "share_of_atoms": 0.5, "formation_energy_eV_per_atom": -0.679, "structure_is_by_analogy": true}], "energy_above_that_mixture_meV_per_atom": 0}, "notes_on_the_results": {"notes": ["The formation energy is relative to distorted double hcp Am (antiferromagnetic in r²SCAN, unlike the real metal), fcc Pd (ferromagnetic in r²SCAN, unlike the real metal; the moments lower that metal by about 10 meV per Pd atom), fcc Au and diamond Si.", "The relaxed crystal is itself among the listed phases, one built by analogy with a form of Eu₂Pd₃AuSi₄.", "Spin–orbit coupling's change in the states at the Fermi level is so large that it may come from a sharp peak in the density of states, and is then unreliable."]}, "run_times": {"relaxation_and_ground_state": ["r²SCAN single point, 5 runs (10 atoms, spin-polarised): from 14 s (64 k-points) to 2.9 min (486 k-points) on 4 vCPUs, summing to 7.3 min.", "r²SCAN single point, 7 runs (spin-polarised): from 27 s (20 atoms, 98 k-points, light settings) to 87 s (40 atoms, 54 k-points, light settings) on 16 vCPUs, summing to 6.2 min.", "r²SCAN relaxation, 2 runs (10 atoms, spin-polarised, 5 steps): 66 s (256 k-points) and 70 s (216 k-points) on 16 vCPUs.", "r²SCAN single point with band energies (10 atoms, 486 k-points, bands at 219 k-points, spin-polarised): 2.6 min on 16 vCPUs (Intel Xeon).", "r²SCAN single point with density of states (10 atoms, 147 k-points, 1,176-point k-mesh for the density of states, spin-polarised): 71 s on 16 vCPUs (Intel Xeon).", "r²SCAN+SOC single point with density of states (10 atoms, 147 k-points, 1,176-point k-mesh for the density of states): 3.2 min on 16 vCPUs (Intel Xeon).", "Together these used 4.6 vCPU-hours."]}}